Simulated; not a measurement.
{"formula": "Co2Pt2O7", "space_group": "Fd-3m", "property": "magnetic ground state among collinear orders", "method": {"name": "r²SCAN+U (U = 2.3 eV on Co)", "program": "dft", "known_error": "On oxides and halides with a U in our tests, it told rightly whether a magnet has a net moment or is an antiferromagnet in 158 of 184, missed measured ordered moments by 0.3 μB on average, and gave an order to 10 of 11 that really have none. Its competing phases and elements may have used any of our builds. Put on one zero, their energies agreed within 0.13 meV per atom in nine of ten, but about one magnetic run in fifty ended in another state."}, "notes": ["The moments are spins alone, and a site's is that within a sphere whose radius is about 0.4 of its atom's shortest bond.", "A label such as O1 counts that element's sites, in the structure's order.", "The values with spin–orbit coupling rest on a further run, with no atom moved and the spins started along c. All the others leave it out.", "The polarisation is averaged over about 0.1 eV."], "caution": "Some of these results are doubtful; see the notes after them.", "values": {"magnetic_order": "ferromagnetic", "kind_of_order_is_decided_in_this_method": true, "net_moment_μB_per_formula_unit": 4.0, "magnetisation_T": 0.41, "site_moments_μB": {"Co": 2.43, "Pt": -0.14, "O1": -0.33, "O2": -0.07}, "spin_polarisation_at_fermi_level_percent": 100, "whole_band_gap_of_the_insulating_spin_eV": 2.68, "with_spin_orbit": {"sizes_of_spin_moments_μB": {"Co": 2.44, "O": {"from": 0.06, "to": 0.33}}, "net_spin_moment_μB_per_formula_unit": 4.06}, "without_it_on_the_same_k_points": {"sizes_of_spin_moments_μB": {"Co": 2.43, "O": {"from": 0.07, "to": 0.34}}, "net_spin_moment_μB_per_formula_unit": 4.0}, "list_of_orders": [{"order": "parallel spins", "energy_meV_per_magnetic_atom": 0}, {"order": "spins opposed in 1/4 of the Co–Co pairs at 3.43 Å and half at 5.95 Å", "energy_meV_per_magnetic_atom": 51}, {"order": "spins opposed in 1/3 of the Co–Co pairs at 3.43 Å and 2/3 at 5.95 Å", "energy_meV_per_magnetic_atom": 70}, {"order": "spins opposed in 2/3 of the Co–Co pairs at 3.43 Å and 1/3 at 5.95 Å", "energy_meV_per_magnetic_atom": 110}]}, "structure": {"origin_choice": 2, "cell": {"a": 9.71}, "sites": [["Co", "16c", 0, 0, 0], ["Pt", "16d", 0.5, 0.5, 0.5], ["O", "8a", 0.125, 0.125, 0.125], ["O", "48f", 0.4022, 0.125, 0.125]], "relaxed_in": "r²SCAN+U (U = 2.3 eV on Co)", "starting_structure": "a calculated one from the Alexandria database"}, "ground_state": {"method": "r²SCAN+U", "program": "dft", "energy_above_hull_meV_per_atom": 97}, "notes_on_the_results": {"notes": ["By their coarse meshes of k-points, the list's energies can be several meV off.", "This is the lowest state found from 11 collinear starts. The list's distances and energies, per Co, are from rougher runs with fewer k-points, on the structure relaxed from parallel spins. With the two compared states relaxed and with the full k-points, the best other state lies 47 meV per Co higher. The list leaves out further states, from +122 up.", "The Co ions lie on a symmetry axis and, by a rough count from the net moment, may have their d level partly filled, and no run started from a Jahn–Teller distortion that alternates from ion to ion. So r²SCAN+U could have missed a gap that needs such a distortion, or an order of the orbitals or charges.", "The electrons with a U may settle in several states, and this is the lowest that a search found in this cell.", "It is a half-metal, with its gap in the minority spin.", "The crystal comes out as a metal with its U, which suits insulators: a U favours moments, and an order of charges or orbitals that would open a gap can be missed."]}}